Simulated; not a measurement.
{"formula": "LiBa3Re2O9", "space_group": "P-3m1", "property": "plasma frequency and Fermi velocity", "method": {"name": "r²SCAN", "program": "The DFT code and BoltzTraP2 26.3.1", "known_error": "In our tests on 28 metals, its plasma frequencies missed the measured ones by 13% in the median and were mostly too high, most of all in the magnets Fe and FeSn, at 1.7 and 2.6 times the measured."}, "notes": ["BoltzTraP2 interpolated the bands from 418 irreducible k-points. The sums over the Fermi surface are at 300 K, without spin–orbit coupling, averaged over magnetic domains. The plasma frequency is Drude's, unscreened. All electrons are taken to have one mean free path λ, which isn't calculated. Correlations that make electrons heavier are left out.", "These are the figures of the magnetic order that is given, and can change much with that order.", "The remaining notes are on the crystal's structure and ground state.", "Without a U, r²SCAN can turn an insulating oxide or halide with moments into a metal.", "The magnetic orders were compared without spin–orbit coupling, which is strong on Re, and can change which is lowest.", "r²SCAN can give a metal moments that are too large, or that the real one lacks, and can choose the wrong order."], "caution": "Some of these results are doubtful; see the notes after them.", "structure": {"cell": {"a": 5.712, "c": 7.049}, "sites": [["Li", "1a", 0, 0, 0], ["Ba", "1b", 0, 0, 0.5], ["Ba", "2d", "1/3", "2/3", 0.1524], ["Re", "2d", "1/3", "2/3", 0.665], ["O", "3f", 0.5, 0, 0.5], ["O", "6i", 0.1765, 0.8235, 0.8152]], "relaxed_in": "r²SCAN", "starting_structure": "a calculated one from the Alexandria database"}, "values": {"plasma_frequency_eV": 1.59, "rms_fermi_velocity_1e5_m_per_s": 3.27, "resistivity_times_mean_free_path_1e-16_ohm_m2": 64.1, "lowest_plasma_frequency_eV": 0.66, "highest_plasma_frequency_eV": 1.89, "resistivity_times_mean_free_path_along_best_axis_1e-16_ohm_m2": 45.3, "resistivity_times_mean_free_path_along_worst_axis_1e-16_ohm_m2": 376}, "ground_state": {"method": "r²SCAN", "program": "dft", "energy_above_hull_meV_per_atom": 14, "magnetic_order": "antiferromagnetic"}, "notes_on_the_results": {"notes": ["The plasma frequency is 1.89 eV in the ab plane and 0.66 along c, with a root mean square of 1.59. On their own k-mesh, these sums have 0.12 states per eV and atom at the Fermi level.", "The resistivity times λ is 45.3 × 10⁻¹⁶ Ω m² in the ab plane and 376 along c, with a harmonic mean of 64.1.", "A plasma frequency under 0.2 eV may be mostly the k-mesh's noise.", "The remaining notes are on the crystal's structure and ground state.", "In its magnetic order, a distortion strains the crystal by up to 0.3%, which is averaged out in the structure that is given.", "Spin–orbit coupling takes the ground state's density of states at the Fermi level from 0.13 to 0.21 per eV per atom."]}, "run_times": {"this_property": ["r²SCAN single point with band energies, 5 runs (30 atoms, 288 k-points, spin-polarised): from 40 s (bands at 57 k-points) to 4.1 min (bands at 320 k-points) on 16 vCPUs, summing to 13 min.", "BoltzTraP2, band interpolation and Boltzmann transport, 3 runs (30 atoms, 12 bands): from 4 s (57 irreducible k-points) to 5 s (418 irreducible k-points) on 4 vCPUs (AMD EPYC), summing to 14 s.", "Together these used 3.5 vCPU-hours."]}}